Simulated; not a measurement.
{"film": "amorphous In–Ga–Zn oxide (In:Ga:Zn = 4:2:3)", "defect": "two H in an oxygen vacancy", "method": "Plane-wave PAW DFT in VASP 6.6.1, with the potentials In_d, Ga_d_GW, Zn, O and H, at 450 eV, in a periodic amorphous cell of about 72 metal atoms, made self-consistent at the one k-point (¼, ¼, ¼). Each run begins with a rough one in PBEsol, which in a charged cell gives a BRMIX warning, as it starts from neutral atoms. Every run is a single point at a structure that r²SCAN relaxed in our DFT code, in a cell that a learned potential had quenched. A defect's structure is a minimum from a search about one site. It needn't be the lowest there, nor its charge the stable one. The cell has one defect for about 100 O, and a uniform background cancels any charge. Its O are matched to the perfect film's by the least movement, which also names any vacant site, and a distance from the defect is from the nearest of that site and its H. r²SCAN and LAK are meta-GGAs, and HSE06 is a screened hybrid. A shift is a core electron's binding energy, as XPS sees it, less its element's mean in the perfect cell. An initial-state shift has no hole, and is that of the depth of r²SCAN's 1s level, for the metals too. A shift with the hole comes from the cost in total energy of taking an electron from one atom's O 1s, In 3d, Ga 2p or Zn 2p shell and out of the cell, while the valence electrons relax, without spin, and the atoms and the other core electrons are held. That cost less the 1s level's depth is set against its mean over eight O, or two atoms of that metal, drawn at random from the perfect cell, and the difference is added to the initial-state shift. A defect's cell is aligned with the perfect one on the levels of the half of the atoms that lie furthest from the defect. The atoms described are any hydroxyl's O, the nearest metal to any H on metal and, where electrons are trapped, the nearby metal or pair of metals whose spheres gain most s electrons in r²SCAN. Beside an H, those must also match the metals that hold the electrons in our DFT code. If that leaves no O or no metal, the most changed one is added, which is that within 4 Å whose 1s level the defect moves most, up or down. In, Ga and Zn count as bonded to O within 2.65, 2.35 and 2.5 Å, and to H within 2.45, 2.2 and 2.25, and H to O within 1.3.", "film's_making": "The film is modelled by 6 cubic, periodic and stoichiometric cells of 168 atoms, with no surface and no hydrogen of their own. A learned potential cooled each from a melt, at 10 K/ps from 1,900 to 700 K, at no pressure. 2 more of this film's cells were dropped for beginning to crystallise. r²SCAN relaxed the cells to zero pressure, though a cube keeps a shear stress of about 1 GPa, and aged them: it put a vacancy (neutral, and +2) or a proton at each O, or a hydride beside each metal atom, relaxed, undid that and relaxed again, and kept any form that was over 0.04 eV lower with no O–O or metal–metal bond. A wider search can still find lower ones. A sputtered or ALD film isn't made so, and its structure may differ.", "known_errors": "An initial-state shift can have the wrong sign beside a defect: in our first 450 or so defects, r²SCAN's hole added 0.4 to 1.0 eV at a hydroxyl, and took 0.3 to 1.0 eV from a metal with trapped electrons, 0.2 ± 0.1 from a hydride's metal and 0.1 ± 0.2 from an O beside a vacancy. Beside a charged defect that was alone, with no free carriers, the shifts would be roughly 0.2 eV higher for each positive charge and lower for each negative one, which can be 100% of them, and that isn't added. The few drawn atoms leave the zero of the shifts with a hole unsure by about 0.04 eV, or 8% of a shift of 0.5 eV. In five defects' cells, a cutoff of 600 eV or four k-points moved r²SCAN's shifts by at most 0.01 eV, or 2% of their mean size. Between gases, such shifts were within about 5% of those of PySCF with all electrons, though each metal had only two or three gases. No larger cell was tried, and no second code has repeated a film.", "lab_check": "Against hydroxyls' measured O 1s shifts in eight crystalline hydroxides and oxyhydroxides, r²SCAN's were 14% (0.16 eV) off on average, mostly too small, which passes our bar of 25%. LAK's and HSE06's were 12% off. In amorphous InGaZnO₄, ZnGa₂O₄ and ZnAl₂O₄, seven separations of O 1s from a metal's line, less the same in that metal's own oxide, were 92% (0.23 eV) off in r²SCAN, which misses that bar, though the sources themselves scatter by 0.1 to 0.3 eV. The shifts of metal–metal bonds in GaSe and InSe had the right sign and were 33% too small, but are too few for a test. No shift at a vacancy or a hydride was checked.", "series": "XPS shifts: pairs of H in oxygen vacancies in amorphous In–Ga–Zn oxide (In:Ga:Zn = 4:2:3)", "cell": {"name": "cell 2, site 113", "atoms_with_no_defect": "In32 Ga16 Zn24 O96", "side_Å": 12.93, "film's_density_g/cm³": 6.04}, "charge": "+2", "hydrogen_is": "one H on metal and a hydroxyl", "metals_about_the_vacant_site_in_the_perfect_film": "In3", "atoms_within_4_Å_of_the_defect_or_described_below,_by_their_numbers_in_this_cell,_xyz_in_Å": "the vacant site: -0.07 -0.22 0.27; H 167: 0.00 0.00 0.00; H 168: 1.82 0.95 1.44; O 109: 1.70 1.84 1.00; O 87: 1.90 -0.67 2.06; In 14: -0.56 1.64 0.60; In 3: 0.25 -1.00 -1.77; In 15: -0.07 -1.52 2.10; O 94: 1.00 -2.29 -0.08; O 141: -2.10 -0.92 1.64; In 27: 3.58 2.77 1.83; O 135: 3.13 1.72 3.56; In 16: 2.46 1.70 -1.13; O 120: 3.23 -0.33 -0.57; Ga 44: 2.59 -1.57 0.59; O 88: -2.15 1.83 -0.72; O 112: 0.34 2.68 -1.16; O 136: -1.57 -1.93 -1.61; In 9: 3.55 -0.32 3.50; Zn 57: -2.61 -1.97 0.05; O 158: 1.79 0.20 -2.57; O 148: 4.29 2.22 -0.10; O 159: -1.33 0.41 -2.86; O 154: 4.99 -0.11 1.97; Ga 36: -1.06 2.24 -2.40; O 95: -1.19 2.43 2.35; Zn 48: 0.02 3.74 3.00; O 153: -0.32 -3.63 1.85; O 110: -0.52 -1.08 4.05; In 26: 5.26 0.11 -0.29; Ga 46: -2.97 -0.49 -2.59; Ga 41: 0.66 -4.14 0.30", "atoms": [{"line": "O 1s of atom 109", "is": "a hydroxyl's O", "neighbours_(and_how_many_O_each_metal_has)": "In at 2.26 Å (5 O), In at 2.27 Å (6 O), In at 2.31 Å (4 O); H at 0.997 Å", "from_the_defect_Å": 1.0, "in_the_perfect_film": "In at 2.08 Å (5 O), In at 2.11 Å (6 O), In at 2.15 Å (5 O)", "moved_from_there_Å": 0.44, "initial-state_shift_in_r²SCAN_eV": 0.98, "of_which_the_change_from_the_perfect_film_eV": 1.57, "shift_with_the_hole_eV": {"r²SCAN": 1.38, "LAK": 1.52, "HSE06": 1.42}}, {"line": "In 3d of atom 14", "is": "the nearest metal to an H on metal", "neighbours": "O at 2.01, 2.08, 2.23 and 2.31 Å; H at 1.84 Å; nearest metal Ga at 3.10 Å", "from_the_defect_Å": 1.84, "in_the_perfect_film": "O at 2.04, 2.05, 2.15, 2.16 and 2.23 Å; nearest metal Ga at 3.11 Å", "moved_from_there_Å": 0.24, "initial-state_shift_in_r²SCAN_eV": 0.57, "of_which_the_change_from_the_perfect_film_eV": 0.89, "shift_with_the_hole_eV": {"r²SCAN": 0.42, "LAK": 0.41, "HSE06": 0.46}}], "other_atoms_within_4_Å": {"columns": "the atom (and its neighbours), its distance from the defect in Å, its initial-state shift in r²SCAN, and the change in that from the perfect film, in eV", "rows": ["O 87 (In2Ga) 1.74 0.44 0.81", "In 3 (5 O and 1 H, was 6 O) 2.05 0.56 0.66", "In 15 (5 O) 2.26 0.74 0.74", "O 94 (In2Ga2, was InGa2) 2.36 0.67 0.77", "O 141 (InGaZn) 2.55 0.45 0.52", "In 27 (5 O) 2.57 0.34 0.43", "O 135 (In3) 2.61 -0.14 0.19", "In 16 (6 O) 2.75 0.30 0.46", "O 120 (In2GaZn) 2.77 0.18 0.30", "Ga 44 (4 O) 2.77 -0.07 0.46", "O 88 (In2Ga) 2.91 -0.17 0.23", "O 112 (In3Ga) 2.94 0.82 0.46", "O 136 (InGaZn2) 2.94 -0.11 0.20", "In 9 (5 O) 2.97 0.20 0.30", "Zn 57 (4 O) 3.09 -0.14 0.05", "O 158 (In3Zn) 3.14 0.07 0.23", "O 148 (In4) 3.17 -0.13 0.31", "O 159 (InGa2Zn) 3.18 0.81 0.11", "O 154 (In3Zn) 3.39 -0.10 0.18", "Ga 36 (5 O) 3.45 0.24 0.23", "O 95 (InZn2) 3.48 0.06 0.25", "Zn 48 (4 O) 3.67 0.26 0.02", "O 153 (InGa2) 3.77 0.42 0.21", "O 110 (In3) 3.91 -0.18 0.07", "In 26 (6 O) 3.94 -0.40 0.14", "Ga 46 (5 O) 3.98 0.17 0.08", "Ga 41 (4 O) 3.99 0.40 0.30"]}, "initial-state_shifts_in_r²SCAN_of_the_cell's_94_O_other_than_a_hydroxyl's": {"mean_change_from_the_perfect_film_of_the_15_within_4_Å_eV": 0.32, "greatest_eV": {"here": 0.82, "at_the_same_sites_in_the_perfect_film": 0.83}, "number_over_+0.8_eV": {"here": 3, "at_the_same_sites_in_the_perfect_film": 1}}, "rough_addition_to_the_shifts_beside_the_defect_if_it_were_alone,_with_no_background_or_free_carriers,_as_a_point_charge_in_the_film's_calculated_static_permittivity_eV": 0.4, "mean_seconds_for_one_hole_on_16_vCPUs,_with_the_last_two_starting_from_r²SCAN's_orbitals": {"the start in PBEsol": 268, "r²SCAN": 458, "LAK": 617, "HSE06": 3181}, "run_times": ["r²SCAN ground state, with core levels and field gradients, in VASP, 2 runs (168 to 169 atoms): 508 to 631 s each on 16 vCPUs (Intel Xeon).", "single points with a core hole in r²SCAN, then LAK, then HSE06, in VASP, 2 runs (169 atoms): 3,896 to 5,156 s each on 16 vCPUs (AMD EPYC, Intel Xeon).", "LAK ground state, with core levels and field gradients, in VASP (169 atoms): 538 s on 16 vCPUs (Intel Xeon).", "HSE06 ground state, with core levels and field gradients, in VASP (169 atoms): 2,073 s on 16 vCPUs (Intel Xeon)."]}